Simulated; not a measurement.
{"formula": "(H3O)C2O2Cl3·5H2O", "space_group": "P-1", "property": "spin–orbit splittings at the band edges", "method": {"name": "r²SCAN with spin–orbit coupling", "program": "dft", "known_error": "In our tests on 11 semiconductors with no atom heavier than tellurium, r²SCAN's split-off energies were typically 5% under the measured ones (in Carrier and Wei, arXiv:cond-mat/0403409), while its gaps are usually too narrow, and its spin splittings have had only one test against measurement (Sakano et al., arXiv:1205.3005)."}, "notes": ["The bands, and so the gap, were made self-consistent with spin–orbit coupling, with no atom moved.", "The crystal has an inversion, which with time reversal keeps every level twofold, so no band's spins are split.", "Coordinates of k are in the reciprocal axes of the conventional cell.", "The remaining notes are on the crystal's structure and ground state.", "In a crystal of molecules, the gap in r²SCAN+rVV10 was typically 35 to 45% narrower than by G₀W₀ in our tests."], "values": {"r²SCAN_gap_without_the_coupling_eV": 4.94, "r²SCAN_gap_with_the_coupling_eV": 4.94, "valence_top_at": "zone-boundary point k = (0.5, 0, 0.5)", "conduction_bottom_at": "zone-boundary point k = (0.5, 0, 0.5)", "valence_spin_splitting_meV": 0, "valence_spin_splitting_coefficient_α_eV_Å": 0, "conduction_spin_splitting_meV": 0, "conduction_spin_splitting_coefficient_α_eV_Å": 0}, "structure": {"cell": {"a": 8.529, "b": 8.616, "c": 8.68, "alpha": 87.79, "beta": 60.49, "gamma": 73.32}, "sites": [["C", "2i", 0.0232, 0.033, 0.2303], ["C", "2i", 0.0538, 0.8447, 0.2056], ["H", "2i", 0.0327, 0.5574, 0.7455], ["H", "2i", 0.1591, 0.6716, 0.6829], ["H", "2i", 0.2151, 0.2576, 0.1424], ["H", "2i", 0.2846, 0.3869, 0.0124], ["H", "2i", 0.2696, 0.4749, 0.4589], ["H", "2i", 0.299, 0.4116, 0.2702], ["H", "2i", 0.3137, 0.4436, 0.7448], ["H", "2i", 0.3491, 0.8871, 0.6578], ["H", "2i", 0.365, 0.9686, 0.2076], ["H", "2i", 0.457, 0.2452, 0.3631], ["H", "2i", 0.4921, 0.4547, 0.7471], ["H", "2i", 0.4967, 0.1813, 0.7599], ["H", "2i", 0.503, 0.9589, 0.6843], ["O", "2i", 0.1421, 0.8747, 0.7115], ["O", "2i", 0.1653, 0.0719, 0.1958], ["O", "2i", 0.1651, 0.5561, 0.6713], ["O", "2i", 0.2163, 0.3713, 0.1395], ["O", "2i", 0.364, 0.4173, 0.3371], ["O", "2i", 0.405, 0.3892, 0.7833], ["O", "2i", 0.4862, 0.8689, 0.6145], ["O", "2i", 0.4783, 0.9341, 0.2193], ["Cl", "2i", 0.0033, 0.7786, 0.4185], ["Cl", "2i", 0.1019, 0.1948, 0.8557], ["Cl", "2i", 0.2907, 0.7384, 0.0432]], "relaxed_in": "r²SCAN+rVV10", "starting_structure": "a calculated one from the Materials Project"}, "ground_state": {"method": "r²SCAN+rVV10", "program": "dft", "energy_above_hull_meV_per_atom": 97, "magnetic_order": "none"}, "notes_on_the_results": {"notes": ["Without the coupling, neither edge is a threefold level that lies clear of the other bands, so no split-off energy is given."]}, "run_times": {"this_property": ["r²SCAN single point, 2 runs (52 atoms): 10 s (3×3×3 k-mesh) and 32 s (80 k-points) on 16 vCPUs (Intel Xeon).", "r²SCAN single point with band energies, 2 runs (52 atoms, 3×3×3 k-mesh): 9 s (bands at 7 k-points) and 30 s (bands at 92 k-points) on 16 vCPUs (Intel Xeon).", "r²SCAN+SOC single point with band energies (52 atoms, 3×3×3 k-mesh, with a search for the band edges over many further k-points): 14 s on 16 vCPUs (AMD EPYC).", "Together these used 25 vCPU-minutes."]}}